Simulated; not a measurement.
{"subject": "A step of wet etching: the Si–Si bond of Si(OH)₃–Si(GeH₃)₃, attacked in water by F⁻, with 3 further water molecules", "context": "The cluster is a free molecule that stands for one site of SiGe, with no lattice to hold it. The etchant is met in ammonium fluoride and buffered HF. Clusters and etchants are crossed systematically, so this needn't be a workable etch, and one step's rate isn't a film's etch rate.", "cluster_smiles": "O[Si:1](O)(O)[Si:2]([GeH3])([GeH3])[GeH3]", "etchant_smiles": "[F-:3]", "numbered_atoms": "1 is the centre, 2 leaves it, and 3 or an atom like it attacks. Protons on N, O, S and halogens are free to move, so the names are of the starting forms.", "total_charge": -1, "method": {"search": "A learned potential (OrbMol-v2), with a correction for the solvent that we fitted to DFT, searched at random for the complexes, intermediates and saddles, with protons passing directly or by way of the other molecules. It kept only paths on which the named etchant breaks the named bond, though a water may bind the centre too, and which leave the cluster's other bonds whole. So an attack by another of the molecules, on another bond or on a capping group may be faster. Most of that search ran on a quicker network that we taught to copy the potential, which then refined the lowest. All structures are closed shells, so no path by way of radicals, or of the solid's own electrons and holes, was searched.", "structures_and_vibrations": "B3LYP-D4 in PySCF, in a C-PCM continuum of water with SMD's radii (but at least 2 Å for metals), then converged the lowest candidates, followed each saddle downhill to both its ends by relaxations in short steps, and gave the vibrations, by differences of its forces. Its basis is def2-SVP on H to F, and def2-TZVP on heavier atoms without the main groups' f functions, with diffuse functions on N, chalcogens and halogens. Every structure, vibration and energy here is from DFT or beyond. ", "energies": "Final energies are single points by PySCF, in the def2-TZVPD basis with density fitting, in SMD's continuum of water at 25 °C, with SMD18's radii for Br and I and at least 2 Å for each metal. Elements past Kr have def2's scalar-relativistic core potentials, and there is no other relativity, no spin–orbit coupling and no counterpoise correction. The second continuum is C-PCM, with 1.2 times the van der Waals radii (1.32 Å for H, and at least 2.4 Å for metals) and no surface tensions. The values in a vacuum are on the same structures. There most ions with two or more negative charges don't bind their last electrons, which only the basis holds in. CCSD(T) is a composite estimate of its basis limit in a vacuum, with ωB97M-V's solvation energy added: Hartree–Fock in quadruple zeta, MP2's correlation extrapolated from triple and quadruple zeta (both by PySCF), and Psi4's DLPNO-CCSD(T) less its local MP2 in triple zeta, with its normal cut-offs, but for a tight one on pairs and looser ones on triples. The bases are jun-cc-pV(n+d)Z for H, B to F and Al to Cl, cc-pwCVnZ for the d block, and aug-cc-pwCVnZ less its highest diffuse shell for the heavier p block, with core potentials from Cu on. The d block's outer cores and the heavier p block's d shells are correlated, and other cores are frozen. On 14 small reactions of ours, the local approximation was 0.014 eV (0.6% of their mean size) from canonical CCSD(T) on average, and at most 0.04 eV (3%), and bound every complex a little too weakly.", "charges_and_bond_orders": "Charges, Wiberg's bond orders (both in intrinsic atomic orbitals) and frontier levels are ωB97M-V's in SMD. Atoms are numbered by their lines in that point's own structure, and angles are in degrees.", "free_energies": "A free energy adds to each method's energy the zero-point and thermal terms of a rigid rotor and harmonic oscillator, with Grimme's free-rotor entropy for soft modes, at 1 mol/L. Each state is the lowest arrangement that was found for it, with no symmetry number or entropy of conformers, so values are for one bond. Changes of conformer and of hydrogen bonds, the moves of protons away from an intermediate's centre or within the reactants' and products' complexes, and a metal's uptake of water are all taken to be fast.", "barriers_and_rates": "The barrier is the largest rise in free energy along the path, from the separate reactants, their complex, or any intermediate that is reached before that rise's top. B3LYP-D4, with estimated thermal terms, judges which minima off the path are so reached. But where such a minimum seemed deep enough to raise the barrier, and its way in lay within about 30 kJ/mol of that top, ωB97M-V at 25 °C settles it for all methods. Every method's barrier is along the path that is lowest by ωB97M-V, which needn't be its own lowest. Rates are Eyring's, with no tunnelling or recrossing. The continuum is that of pure water at 25 °C at every temperature, which is a rough stand-in for a hot or concentrated bath, and its own entropy is counted in the energy. Bringing molecules together costs a gas's entropy here, so a barrier from the separate reactants probably grows too fast with temperature, by roughly 15 kJ/mol in 100 K, and these rates give no reliable activation energy."}, "known_errors": "These calculations missed their check against measurements, in every method. On 31 measured rates of molecules in water, ωB97M-V's barriers are 13 kJ/mol (17%) off on average, which is over a hundredfold in rate. It orders 49 of 53 clearly different pairs of molecules' rates rightly, but its differences are about as far off as the measured ones are large. Against 19 etch rates of Si, Ge and their compounds, each taken as one site's barrier, it's 27 kJ/mol (30%) off, and orders only 16 of 21 clear pairs rightly, so it doesn't predict selectivities. Its 22 activation energies are 30 kJ/mol (51%) too low on average. No molecule tested an oxidation, fluoride's attack on Si, or any bond of Si or Ge but Si–O, and nothing tested HfO₂, ZrO₂, a low-k film or any III–V compound but AlN. For Si–Si and Si–H bonds, ωB97M-V's barriers are 4 kJ/mol (5%) off on average against five etch rates of silicon, in baths with no oxidant. In our own tests, three new searches in place of the one, with an earlier and less thorough way of following them up, moved 102 barriers by 4 kJ/mol (6%) on average, 13 of them by over 10, and by at most 26. Converging and vibrating the structures again in a triple-zeta basis on every atom moved 21 smaller cases' barriers by 1.2 kJ/mol (1.4%) on average, and by at most 4. The forces leave out the grid's response. Adding it, on a finer grid, moved 34 structures' free energies by 0.3 kJ/mol on average (0.4% of a typical barrier), and by at most 3.", "separate_reactants": {"about": "The zero of every level is the cluster alone at 1 mol/L, and the etchant together with its waters at 1 mol/L, each in the continuum.", "cluster": {"centre": "Si2", "centre's_charge": 1.58, "centre's_neighbours": [{"atoms": "Si2–Si5", "group": "Si(Ge)(Ge)(Ge), which leaves", "length_ang": 2.329, "bond_order": 0.88, "charge": -0.16}, {"atoms": "Si2–O1", "group": "OH", "length_ang": 1.65, "bond_order": 0.76, "charge": -0.91, "hydrogen_bonds_accepted": 0, "angle_from_the_leaving_atom": 106}, {"atoms": "Si2–O3", "group": "OH", "length_ang": 1.651, "bond_order": 0.74, "charge": -0.91, "hydrogen_bonds_accepted": 0, "angle_from_the_leaving_atom": 114}, {"atoms": "Si2–O4", "group": "OH", "length_ang": 1.651, "bond_order": 0.74, "charge": -0.91, "hydrogen_bonds_accepted": 0, "angle_from_the_leaving_atom": 113}], "highest_filled_eV": -9.488, "lowest_empty_eV": 0.775}, "etchant_with_its_waters": {"molecules": "F⁻ + 3 H₂O", "highest_filled_eV": -11.043, "imaginary_modes_counted_as_real_per_cm": ["44i"]}}, "mechanism": "associative: the centre takes a new group, and the bond breaks afterwards", "lowest_path_found": [{"point": "the reactants' complex", "molecules": "Ge₃Si₂H₁₂O₃ + F⁻ + 3 H₂O", "free_energy_at_25_C_kJ_per_mol": {"ωB97M-V": 14.7, "PBE0-D3(BJ)": 11.0, "r²SCAN-D4": 5.0, "LC-ωPBE-D3(BJ)": 19.3, "ωB97M-V in C-PCM": 7.2}, "energy_without_thermal_terms_by_ωB97M-V_kJ_per_mol": -63.0, "centre": "Si2", "centre's_charge": 1.57, "centre's_neighbours": [{"atoms": "Si2–Si5", "group": "Si(Ge)(Ge)(Ge), which leaves", "length_ang": 2.332, "bond_order": 0.87, "charge": -0.14}, {"atoms": "Si2–O1", "group": "OH", "length_ang": 1.641, "bond_order": 0.78, "charge": -0.96, "hydrogen_bonds_accepted": 0, "angle_from_the_leaving_atom": 109}, {"atoms": "Si2–O3", "group": "OH", "length_ang": 1.653, "bond_order": 0.74, "charge": -0.94, "hydrogen_bonds_accepted": 0, "angle_from_the_leaving_atom": 110}, {"atoms": "Si2–O4", "group": "OH", "length_ang": 1.644, "bond_order": 0.77, "charge": -0.94, "hydrogen_bonds_accepted": 0, "angle_from_the_leaving_atom": 109}]}, {"point": "saddle 1", "what": "Between the two ends of its descents, Si2–F9 forms.", "unstable_mode_per_cm": "132i", "that_mode_mostly_changes": ["Si2–F9"], "free_energy_at_25_C_kJ_per_mol": {"ωB97M-V": 40.4, "PBE0-D3(BJ)": 46.5, "r²SCAN-D4": 38.7, "LC-ωPBE-D3(BJ)": 51.8, "ωB97M-V in C-PCM": 40.0}, "energy_without_thermal_terms_by_ωB97M-V_kJ_per_mol": -45.8, "centre": "Si2", "centre's_charge": 1.59, "centre's_neighbours": [{"atoms": "Si2–Si5", "group": "Si(Ge)(Ge)(Ge), which leaves", "length_ang": 2.34, "bond_order": 0.84, "charge": -0.12}, {"atoms": "Si2–O1", "group": "OH", "length_ang": 1.668, "bond_order": 0.73, "charge": -0.92, "hydrogen_bonds_accepted": 0, "angle_from_the_leaving_atom": 119}, {"atoms": "Si2–O3", "group": "OH", "length_ang": 1.678, "bond_order": 0.69, "charge": -0.89, "hydrogen_bonds_accepted": 1, "angle_from_the_leaving_atom": 116}, {"atoms": "Si2–O4", "group": "OH", "length_ang": 1.686, "bond_order": 0.67, "charge": -0.96, "hydrogen_bonds_accepted": 0, "angle_from_the_leaving_atom": 104}, {"atoms": "Si2–F9", "group": "F", "length_ang": 2.16, "bond_order": 0.23, "charge": -0.7, "hydrogen_bonds_accepted": 1, "angle_from_the_leaving_atom": 78}], "other_imaginary_modes_counted_as_real_per_cm": ["14i"]}, {"point": "intermediate 1", "what": "an adduct", "molecules": "Ge₃Si₂H₁₂O₃F⁻ + 3 H₂O", "free_energy_at_25_C_kJ_per_mol": {"ωB97M-V": 21.2, "PBE0-D3(BJ)": 28.5, "r²SCAN-D4": 21.9, "LC-ωPBE-D3(BJ)": 30.6, "ωB97M-V in C-PCM": 24.6}, "energy_without_thermal_terms_by_ωB97M-V_kJ_per_mol": -61.1, "centre": "Si2", "centre's_charge": 1.61, "centre's_neighbours": [{"atoms": "Si2–Si5", "group": "Si(Ge)(Ge)(Ge), which leaves", "length_ang": 2.357, "bond_order": 0.82, "charge": -0.15}, {"atoms": "Si2–O1", "group": "OH", "length_ang": 1.69, "bond_order": 0.68, "charge": -0.88, "hydrogen_bonds_accepted": 1, "angle_from_the_leaving_atom": 120}, {"atoms": "Si2–O3", "group": "OH", "length_ang": 1.754, "bond_order": 0.55, "charge": -0.9, "hydrogen_bonds_accepted": 1, "angle_from_the_leaving_atom": 96}, {"atoms": "Si2–O4", "group": "OH", "length_ang": 1.684, "bond_order": 0.71, "charge": -0.92, "hydrogen_bonds_accepted": 0, "angle_from_the_leaving_atom": 119}, {"atoms": "Si2–F9", "group": "F", "length_ang": 1.831, "bond_order": 0.4, "charge": -0.64, "hydrogen_bonds_accepted": 1, "angle_from_the_leaving_atom": 87}]}, {"point": "saddle 2", "what": "Between the two ends of its descents, Si2–Si5 breaks.", "unstable_mode_per_cm": "31i", "that_mode_mostly_changes": ["Si2–Si5"], "free_energy_at_25_C_kJ_per_mol": {"ωB97M-V": 32.9, "PBE0-D3(BJ)": 36.4, "r²SCAN-D4": 31.3, "LC-ωPBE-D3(BJ)": 56.1, "ωB97M-V in C-PCM": 24.2}, "energy_without_thermal_terms_by_ωB97M-V_kJ_per_mol": -45.1, "centre": "Si2", "centre's_charge": 1.83, "centre's_neighbours": [{"atoms": "Si2–Si5", "group": "Si(Ge)(Ge)(Ge), which leaves", "length_ang": 2.896, "bond_order": 0.39, "charge": -0.35}, {"atoms": "Si2–O1", "group": "OH", "length_ang": 1.66, "bond_order": 0.73, "charge": -0.9, "hydrogen_bonds_accepted": 0, "angle_from_the_leaving_atom": 86}, {"atoms": "Si2–O3", "group": "OH", "length_ang": 1.648, "bond_order": 0.74, "charge": -0.9, "hydrogen_bonds_accepted": 1, "angle_from_the_leaving_atom": 90}, {"atoms": "Si2–O4", "group": "OH", "length_ang": 1.673, "bond_order": 0.69, "charge": -0.87, "hydrogen_bonds_accepted": 1, "angle_from_the_leaving_atom": 84}, {"atoms": "Si2–F9", "group": "F", "length_ang": 1.66, "bond_order": 0.53, "charge": -0.64, "hydrogen_bonds_accepted": 0, "angle_from_the_leaving_atom": 176}]}, {"point": "intermediate 2", "what": "an intermediate with the bond broken and a new group on the centre", "molecules": "SiH₃O₃F + Ge₃SiH₉⁻ + 3 H₂O", "free_energy_at_25_C_kJ_per_mol": {"ωB97M-V": -3.7, "PBE0-D3(BJ)": -1.0, "r²SCAN-D4": -7.9, "LC-ωPBE-D3(BJ)": 27.9, "ωB97M-V in C-PCM": -10.7}, "energy_without_thermal_terms_by_ωB97M-V_kJ_per_mol": -84.0, "centre": "Si2", "centre's_charge": 1.99, "centre's_neighbours": [{"atoms": "Si2–Si5", "group": "Si(Ge)(Ge)(Ge), which leaves", "length_ang": 4.032, "bond_order": 0, "charge": -0.37}, {"atoms": "Si2–O1", "group": "OH", "length_ang": 1.619, "bond_order": 0.79, "charge": -0.94, "hydrogen_bonds_accepted": 0, "angle_from_the_leaving_atom": 91}, {"atoms": "Si2–O3", "group": "OH", "length_ang": 1.618, "bond_order": 0.79, "charge": -0.94, "hydrogen_bonds_accepted": 0, "angle_from_the_leaving_atom": 85}, {"atoms": "Si2–O4", "group": "OH", "length_ang": 1.634, "bond_order": 0.75, "charge": -0.91, "hydrogen_bonds_accepted": 1, "angle_from_the_leaving_atom": 50}, {"atoms": "Si2–F9", "group": "F", "length_ang": 1.614, "bond_order": 0.61, "charge": -0.59, "hydrogen_bonds_accepted": 0, "angle_from_the_leaving_atom": 153}]}, {"point": "saddle 3", "what": "Between the two ends of its descents, H15 moves from O4 to Si5.", "unstable_mode_per_cm": "1349i", "that_mode_mostly_changes": ["O4–H15", "Si5–H15"], "free_energy_at_25_C_kJ_per_mol": {"ωB97M-V": 13.7, "PBE0-D3(BJ)": 12.0, "r²SCAN-D4": -3.4, "LC-ωPBE-D3(BJ)": 35.0, "ωB97M-V in C-PCM": 12.0}, "energy_without_thermal_terms_by_ωB97M-V_kJ_per_mol": -55.3, "centre": "Si2", "centre's_charge": 1.95, "centre's_neighbours": [{"atoms": "Si2–Si5", "group": "Si(Ge)(Ge)(Ge), which leaves", "length_ang": 3.967, "bond_order": 0, "charge": -0.19}, {"atoms": "Si2–O1", "group": "OH", "length_ang": 1.632, "bond_order": 0.76, "charge": -0.95, "hydrogen_bonds_accepted": 0, "angle_from_the_leaving_atom": 100}, {"atoms": "Si2–O3", "group": "OH", "length_ang": 1.635, "bond_order": 0.76, "charge": -0.95, "hydrogen_bonds_accepted": 0, "angle_from_the_leaving_atom": 80}, {"atoms": "Si2–O4", "group": "OH", "length_ang": 1.603, "bond_order": 0.86, "charge": -1.01, "hydrogen_bonds_accepted": 1, "angle_from_the_leaving_atom": 47}, {"atoms": "Si2–F9", "group": "F", "length_ang": 1.626, "bond_order": 0.6, "charge": -0.6, "hydrogen_bonds_accepted": 0, "angle_from_the_leaving_atom": 153}], "other_changing_bonds": [{"atoms": "O4–H15", "length_ang": 1.295, "bond_order": 0.34}, {"atoms": "Si5–H15", "length_ang": 1.804, "bond_order": 0.57}]}, {"point": "the products' complex", "molecules": "SiH₂O₃F⁻ + Ge₃SiH₁₀ + 3 H₂O", "free_energy_at_25_C_kJ_per_mol": {"ωB97M-V": -72.9, "PBE0-D3(BJ)": -54.0, "r²SCAN-D4": -71.6, "LC-ωPBE-D3(BJ)": -55.2, "ωB97M-V in C-PCM": -67.9}, "energy_without_thermal_terms_by_ωB97M-V_kJ_per_mol": -142.2, "centre": "Si2", "centre's_charge": 1.92, "centre's_neighbours": [{"atoms": "Si2–Si5", "group": "SiH(Ge)(Ge)(Ge), which leaves", "length_ang": 4.092, "bond_order": 0, "charge": 0.13}, {"atoms": "Si2–O1", "group": "O", "length_ang": 1.574, "bond_order": 0.99, "charge": -1.1, "hydrogen_bonds_accepted": 2}, {"atoms": "Si2–O3", "group": "OH", "length_ang": 1.655, "bond_order": 0.7, "charge": -0.93, "hydrogen_bonds_accepted": 0}, {"atoms": "Si2–O4", "group": "OH", "length_ang": 1.639, "bond_order": 0.74, "charge": -0.95, "hydrogen_bonds_accepted": 0}, {"atoms": "Si2–F9", "group": "F", "length_ang": 1.638, "bond_order": 0.58, "charge": -0.61, "hydrogen_bonds_accepted": 0}], "imaginary_modes_counted_as_real_per_cm": ["21i"]}], "barrier": {"at_25_C_kJ_per_mol": {"ωB97M-V": 40.4, "PBE0-D3(BJ)": 46.5, "r²SCAN-D4": 38.7, "LC-ωPBE-D3(BJ)": 56.1, "ωB97M-V in C-PCM": 40.0}, "range_over_the_methods_kJ_per_mol": 17.4, "that_range_as_percent_of_ωB97M-V's_barrier": 43, "by_ωB97M-V_it_runs": "from the separate reactants to saddle 1", "its_parts_by_ωB97M-V_kJ_per_mol": {"energy_in_a_vacuum": -140.3, "the_continuum": 94.5, "zero_point_energy": 19.3, "thermal_enthalpy": -7.1, "minus_T_times_entropy": 74.0}, "the_same_rise_by_the_structures'_B3LYP-D4_kJ_per_mol": 56.2}, "rates": [{"celsius": 25, "barrier_by_ωB97M-V_kJ_per_mol": 40.4, "log10_of_the_rate_per_second_with_1_mol_per_L_of_etchant": {"ωB97M-V": 5.7, "PBE0-D3(BJ)": 4.7, "r²SCAN-D4": 6.0, "LC-ωPBE-D3(BJ)": 3.0, "ωB97M-V in C-PCM": 5.8}, "log10_of_the_dilute_rate_constant_from_the_separate_reactants_by_ωB97M-V_L_per_mol_s": 5.7}, {"celsius": 80, "barrier_by_ωB97M-V_kJ_per_mol": 53.1, "log10_of_the_rate_per_second_with_1_mol_per_L_of_etchant": {"ωB97M-V": 5.0, "PBE0-D3(BJ)": 4.1, "r²SCAN-D4": 5.3, "LC-ωPBE-D3(BJ)": 2.8, "ωB97M-V in C-PCM": 5.1}}], "net_reaction": {"about": "That bond's reaction with the neutral reagent, between separate molecules in the continuum with no explicit water, each at 1 mol/L but for water, which is pure. Against eight measured equilibria, ωB97M-V's net reactions are 28 kJ/mol (109%) too favourable for the four in which HF replaces a borate's OH, and 6 (47%) off on average for the rest. Against the NBS tables (Wagman et al., J. Phys. Chem. Ref. Data 11, Suppl. 2, 1982), ωB97M-V in SMD hydrates a lone HF 14 kJ/mol (43%) too weakly, and a water 4 kJ/mol (16%) too strongly, which by itself makes the side with HF too high.", "smiles": "F + O[Si](O)(O)[Si]([GeH3])([GeH3])[GeH3] >> O[Si](O)(O)F + [GeH3][SiH]([GeH3])[GeH3]", "free_energy_at_25_C_kJ_per_mol": {"ωB97M-V": -148.9, "PBE0-D3(BJ)": -127.8, "r²SCAN-D4": -146.4, "LC-ωPBE-D3(BJ)": -131.8, "CCSD(T)": -147.7, "ωB97M-V in C-PCM": -151.0}, "energy_without_thermal_terms_by_ωB97M-V_kJ_per_mol": -133.2}, "starts_in_the_search": 9175, "series": ["Si(OH)₃ bound to a larger piece of Si or SiGe, in which what changes is the group that leaves", "Si(OH)₃–Si(GeH₃)₃ with each etchant"], "structures_ang": {"the separate cluster": ["O 0.685 -2.444 1.155", "Si 1.190 -0.873 1.111", "O 2.767 -0.754 0.640", "O 1.292 -0.220 2.624", "Si -0.295 0.252 -0.286", "Ge -2.520 -0.065 0.530", "Ge 0.277 2.573 -0.253", "Ge -0.091 -0.610 -2.506", "H 1.183 -3.085 1.688", "H 3.009 -1.100 -0.233", "H 0.480 -0.151 3.148", "H -2.921 -1.553 0.449", "H -2.626 0.385 2.003", "H -3.529 0.755 -0.300", "H 1.730 2.781 -0.730", "H 0.150 3.146 1.174", "H -0.656 3.377 -1.182", "H -1.044 0.130 -3.468", "H -0.436 -2.113 -2.544", "H 1.353 -0.431 -3.022"], "the reactants' complex": ["O 0.186 1.588 0.351", "Si -0.482 0.246 -0.317", "O -1.267 -0.634 0.841", "O -1.587 0.632 -1.472", "Si 1.217 -1.028 -1.279", "Ge 2.657 0.306 -2.640", "Ge 0.319 -2.830 -2.565", "Ge 2.462 -1.918 0.561", "F -0.385 2.118 2.770", "O -3.451 2.296 -0.422", "O -2.925 2.280 2.258", "O -0.039 -0.404 3.259", "H -0.029 1.830 1.306", "H -0.835 -0.669 1.733", "H -2.306 1.249 -1.165", "H 1.882 0.928 -3.822", "H 3.278 1.458 -1.820", "H 3.812 -0.537 -3.223", "H -0.465 -2.299 -3.784", "H -0.646 -3.682 -1.713", "H 1.435 -3.760 -3.089", "H 2.808 -0.805 1.576", "H 1.637 -2.988 1.311", "H 3.783 -2.573 0.104", "H -3.251 2.312 0.551", "H -3.323 3.209 -0.720", "H -1.952 2.213 2.481", "H -3.322 1.477 2.627", "H -0.111 0.588 3.174", "H 0.900 -0.604 3.128"], "saddle 1": ["O -2.170 -0.051 -2.343", "Si -1.436 -0.083 -0.845", "O -1.933 -1.261 0.242", "O -2.322 1.215 -0.235", "Si 0.793 0.601 -0.648", "Ge 1.923 0.416 -2.745", "Ge 1.064 2.865 0.088", "Ge 1.998 -0.749 0.915", "F -0.372 -1.702 -1.801", "O -1.473 -0.774 2.902", "O -0.585 -3.738 -0.277", "O -1.862 1.903 2.441", "H -1.787 -0.736 -2.911", "H -1.543 -2.153 0.131", "H -2.144 1.476 0.695", "H 3.092 1.425 -2.865", "H 0.964 0.694 -3.926", "H 2.519 -0.994 -2.957", "H 0.723 3.054 1.587", "H 0.168 3.848 -0.702", "H 2.525 3.344 -0.088", "H 1.463 -0.579 2.357", "H 3.496 -0.364 0.950", "H 1.919 -2.252 0.568", "H -1.649 -0.990 1.953", "H -0.521 -0.925 3.009", "H 0.187 -3.756 0.309", "H -0.368 -3.044 -0.960", "H -1.675 0.972 2.718", "H -0.996 2.340 2.440"], "intermediate 1": ["O -1.797 1.221 -1.288", "Si -0.718 1.535 -0.025", "O -1.916 0.946 1.113", "O -0.672 3.046 0.717", "Si 0.929 -0.058 0.526", "Ge 0.826 -0.710 2.826", "Ge 3.148 0.725 0.112", "Ge 0.686 -2.084 -0.727", "F 0.447 2.185 -1.278", "O -3.094 -1.246 -1.528", "O -2.777 -1.609 1.247", "O 1.063 0.827 -3.549", "H -1.430 1.426 -2.160", "H -1.730 1.207 2.026", "H -0.038 3.651 0.305", "H -0.378 -1.637 3.112", "H 2.099 -1.467 3.271", "H 0.682 0.519 3.756", "H 3.460 0.823 -1.398", "H 3.372 2.132 0.716", "H 4.215 -0.207 0.736", "H 1.975 -2.938 -0.658", "H -0.468 -2.960 -0.191", "H 0.402 -1.820 -2.224", "H -3.042 -1.538 -0.592", "H -2.654 -0.367 -1.499", "H -1.996 -2.152 1.436", "H -2.430 -0.677 1.229", "H 0.876 1.329 -2.727", "H 0.961 -0.100 -3.284"], "saddle 2": ["O -0.536 -0.142 -2.881", "Si -1.046 0.643 -1.511", "O -2.134 -0.071 -0.499", "O -0.265 2.029 -0.993", "Si 1.111 -0.738 -0.159", "Ge 1.415 -0.240 2.173", "Ge 3.262 -0.056 -1.002", "Ge 1.375 -3.125 -0.227", "F -2.199 1.516 -2.325", "O -1.843 3.910 0.318", "O -3.665 1.833 0.947", "O -1.881 -1.979 1.416", "H 0.176 -0.783 -2.748", "H -1.874 -0.759 0.160", "H 0.534 1.894 -0.465", "H 0.212 -0.692 3.050", "H 2.666 -0.872 2.844", "H 1.537 1.289 2.416", "H 3.437 -0.412 -2.504", "H 3.450 1.485 -0.923", "H 4.506 -0.658 -0.288", "H 2.628 -3.681 0.505", "H 0.168 -3.883 0.396", "H 1.473 -3.648 -1.685", "H -2.173 4.542 -0.339", "H -1.254 3.305 -0.190", "H -3.106 2.621 0.771", "H -3.204 1.119 0.458", "H -1.347 -1.664 2.164", "H -1.423 -2.782 1.120"], "intermediate 2": ["O -3.153 -1.435 -0.842", "Si -1.924 -2.306 -0.249", "O -0.779 -2.510 -1.375", "O -1.334 -1.775 1.179", "Si 0.099 1.065 0.651", "Ge 2.055 1.561 1.970", "Ge 1.218 1.019 -1.486", "Ge -0.800 3.292 0.456", "F -2.586 -3.731 0.116", "O 1.765 -2.751 -0.643", "O -2.615 0.831 -2.167", "O 1.283 -2.520 2.053", "H -2.955 -0.585 -1.323", "H 0.178 -2.623 -1.102", "H -0.961 -0.831 1.127", "H 1.704 2.050 3.406", "H 3.060 2.623 1.430", "H 2.920 0.284 2.198", "H 0.263 0.706 -2.680", "H 1.959 2.317 -1.928", "H 2.311 -0.088 -1.589", "H -2.011 3.344 -0.526", "H 0.154 4.415 -0.053", "H -1.373 3.834 1.797", "H 1.705 -2.671 0.342", "H 2.159 -1.912 -0.935", "H -1.691 0.788 -2.468", "H -2.638 1.610 -1.586", "H 0.335 -2.332 1.886", "H 1.653 -1.669 2.341"], "saddle 3": ["O -2.975 -1.734 -1.203", "Si -1.741 -2.313 -0.305", "O -0.442 -2.518 -1.277", "O -1.403 -1.503 1.036", "Si 0.198 1.072 0.415", "Ge 2.099 1.398 1.850", "Ge 1.238 0.983 -1.752", "Ge -0.878 3.221 0.384", "F -2.278 -3.791 0.110", "O 1.958 -2.517 -0.013", "O 0.763 -2.317 2.448", "O -2.645 0.728 -2.294", "H -2.869 -0.826 -1.588", "H 0.454 -2.523 -0.846", "H -0.787 -0.388 0.800", "H 1.689 1.538 3.340", "H 2.964 2.647 1.531", "H 3.066 0.186 1.790", "H 0.221 0.712 -2.896", "H 1.979 2.284 -2.166", "H 2.290 -0.152 -1.863", "H -2.105 3.238 -0.568", "H 0.028 4.393 -0.079", "H -1.427 3.629 1.776", "H 1.651 -2.414 0.923", "H 2.386 -1.675 -0.232", "H -0.081 -2.026 2.013", "H 1.064 -1.546 2.952", "H -1.738 0.766 -2.642", "H -2.680 1.450 -1.644"], "the products' complex": ["O -0.775 1.889 2.101", "Si -0.267 0.542 2.738", "O 1.341 0.293 2.439", "O -1.104 -0.825 2.395", "Si 0.676 -0.578 -1.083", "Ge 2.841 0.318 -1.536", "Ge 0.862 -2.680 0.035", "Ge -0.598 -0.881 -3.080", "F -0.356 0.599 4.373", "O 0.880 3.368 0.628", "O -2.621 1.917 0.241", "O -2.887 -0.781 0.344", "H -0.055 0.394 -0.237", "H 1.658 -0.622 2.465", "H -1.710 -0.840 1.610", "H 3.680 0.405 -0.243", "H 2.734 1.739 -2.132", "H 3.604 -0.567 -2.543", "H -0.524 -3.288 0.334", "H 1.625 -3.671 -0.872", "H 1.640 -2.569 1.363", "H -0.773 0.445 -3.851", "H 0.078 -1.898 -4.024", "H -2.006 -1.418 -2.735", "H 0.284 2.780 1.178", "H 1.331 2.765 0.020", "H -1.901 1.928 0.950", "H -2.183 2.225 -0.566", "H -2.626 -1.191 -0.495", "H -2.847 0.198 0.180"]}, "run_times": ["search by a learned potential (OrbMol-v2) plus a model of solvation (30 atoms): 833 s on 32 vCPUs (AMD EPYC).", "convergence of saddles, with the descents to their ends, by B3LYP-D4 in C-PCM water, in PySCF, 3 runs (30 atoms): 1,358 to 1,805 s each on 16 vCPUs (Intel Xeon).", "relaxation of the lowest candidates by B3LYP-D4 in C-PCM water, in PySCF, 4 runs (30 atoms): 672 to 1,198 s each on 16 vCPUs (AMD EPYC, Intel Xeon).", "vibrations by B3LYP-D4 in C-PCM water, in PySCF, 7 runs (30 atoms): 1,177 to 1,895 s each on 32 vCPUs (AMD EPYC, Intel Xeon).", "search by a learned potential (OrbMol-v2) plus a model of solvation, 3 runs (10 to 20 atoms): 114 to 279 s each on 16 vCPUs (AMD EPYC, Intel Xeon).", "relaxation of the lowest candidates by B3LYP-D4 in C-PCM water, in PySCF (20 atoms): 371 s on 8 vCPUs (AMD EPYC).", "vibrations by B3LYP-D4 in C-PCM water, in PySCF, 2 runs (14 to 20 atoms): 179 to 698 s each on 16 vCPUs (AMD EPYC).", "relaxation of the lowest candidates by B3LYP-D4 in C-PCM water, in PySCF, 4 runs (2 to 14 atoms): 12 to 149 s each on 4 vCPUs (AMD EPYC, Intel Xeon).", "vibrations by B3LYP-D4 in C-PCM water, in PySCF, 3 runs (2 to 10 atoms): 7 to 75 s each on 4 vCPUs (AMD EPYC, Intel Xeon).", "search by a learned potential (OrbMol-v2) plus a model of solvation, 2 runs (2 to 8 atoms): 11 to 142 s each on 4 vCPUs (AMD EPYC).", "def2-TZVPD single points in PySCF, in four functionals in SMD water, and in ωB97M-V also in C-PCM and a vacuum, 7 runs (30 atoms): 974 to 1,181 s each on 8 vCPUs (AMD EPYC, Intel Xeon).", "def2-TZVPD single points in PySCF, in four functionals in SMD water, and in ωB97M-V also in C-PCM and a vacuum, 5 runs (2 to 20 atoms): 11 to 623 s each on 4 vCPUs (AMD EPYC, Intel Xeon)."]}